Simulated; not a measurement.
{"formula": "La3Nb8O24", "space_group": "C2/m", "property": "surface energy and work function", "of": {"face": "(2 0 -1)", "terminations": ["O, with O at 0.10 Å and Nb2O2 at 0.22 Å beneath it as cut", "2 O, with Nb2O4 at 0.87 Å beneath it as cut"]}, "method": {"name": "r²SCAN on a slab", "program": "dft", "known_error": "In our r²SCAN tests, work functions were 0.2 eV too low on average and up to 0.7 (37 faces of 16 crystals), and five elements' mean surface energies within 21% of measurement; compounds' are untested."}, "notes": ["The surface stress is rough: in our test on one face of a metal, it went from 0.8 to 1.9 N/m with the mesh and the thickness.", "The cut breaks 8.6 Nb–O (1.95 to 2.09 Å) and 7.2 La–O (2.62 to 2.78 Å) bonds per nm², for the two new faces together.", "The slab's two sides differ, so its energy and stress are their means, and any pair of numbers is in the order of the terminations.", "The slab is bare and stoichiometric. A learned potential (PET-OMat) chose its cut and starting positions, from which r²SCAN relaxed it, with its middle held. A reconstruction may have been missed, and no other thickness was tried."], "caution": "Some of these results are doubtful; see the notes after them.", "values": {"mean_surface_energy_J_per_m2": 1.11, "work_function_eV": [3.39, 5.22], "mean_tensile_surface_stress_averaged_over_directions_N_per_m": 0.9, "outer_atoms_move_out_from_slab_middle_A": [{"O": 0.2}, {"O": 0.19}]}, "structure": {"cell": {"a": 15.712, "b": 7.836, "c": 8.886, "beta": 116.19}, "sites": [["La", "2a", 0, 0, 0], ["La", "4i", 0.2478, 0, -0.0004], ["Nb", "8j", 0.0581, 0.2539, 0.7392], ["Nb", "8j", 0.1882, 0.2529, 0.2607], ["O", "4f", 0.25, 0.25, 0.5], ["O", "4h", 0, 0.2662, 0.5], ["O", "4i", 0.0658, 0, 0.7561], ["O", "4i", 0.1862, 0, 0.2387], ["O", "4i", 0.315, 0, 0.7775], ["O", "4i", 0.4245, 0, 0.2172], ["O", "8j", 0.0579, 0.2398, 0.232], ["O", "8j", 0.1279, 0.2232, -0.0002], ["O", "8j", 0.1943, 0.2498, 0.7769]], "relaxed_in": "r²SCAN", "starting_structure": "a calculated one from the Materials Project", "slab": {"atoms": 70, "thickness_A": 14.1, "surface_cell": {"a": 7.84, "b": 9.72, "gamma": 66.2}}}, "ground_state": {"method": "r²SCAN", "program": "dft", "energy_above_hull_meV_per_atom": 12, "magnetic_order": "none"}, "notes_on_the_results": {"notes": ["Relaxing moves O atoms by up to 1.0 Å, so the values are of a face that has rearranged, and may no longer end as it was cut.", "Another cut of this face gives 1.05 J/m², as the mean of its two sides.", "Another cut of this face gives 1.25 J/m².", "The remaining notes are on the crystal's structure and ground state.", "The ground state's Fermi level lies about 0.5 eV above a gap of about 2.3 eV, with 1 electron between them for every 35 atoms. A functional without exact exchange, or a high symmetry, can spread out a carrier that the real crystal traps."]}, "run_times": {"this_property": ["The learned potential PET-OMat, first guess at the structure, which DFT may not use (35 atoms): 10 s on 4 vCPUs (AMD EPYC).", "The learned potential PET-OMat, screening and relaxations of candidate slabs, 5 runs: from 1.9 min (at most 112 atoms, 1 face) to 14 min (at most 112 atoms, 12 faces) on 16 vCPUs, summing to 27 min.", "r²SCAN relaxation in a fixed cell, 6 runs (70 atoms, cell with vacuum): from 2.8 min (20 k-points, 10 steps) to 7.6 min (25 k-points, 14 steps) on 16 vCPUs, summing to 26 min.", "r²SCAN relaxation in a fixed cell, 2 runs (70 atoms, 25 k-points, cell with vacuum): 6 s (6 steps) and 12 s (11 steps) on one H100 GPU.", "r²SCAN single point, 8 runs: from 61 s (35 atoms, 420 k-points) to 4.9 min (70 atoms, 49 k-points, cell with vacuum) on 16 vCPUs, summing to 23 min.", "r²SCAN single point, 4 runs: from 4 s (35 atoms, 441 k-points) to 8 s (70 atoms, 49 k-points, cell with vacuum) on one H100 GPU, summing to 24 s.", "Together these used 20 vCPU-hours and 43 s of an H100.", "These runs were for 8 cuts of its faces together."]}}